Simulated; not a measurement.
{"formula": "FeSiO3", "space_group": "Pbca", "property": "relaxed structure and ground state", "method": {"name": "revPBE+D3", "program": "dft", "in_general": "The crystal is relaxed with density functional theory in a plane-wave PAW code, using revPBE+D3, with spin. That is revPBE, a GGA functional, with the D3(BJ) correction for dispersion forces. DFT starts from a learned potential's guess (PET-MAD or PET-OMat) where that lies near the starting structure, and from the starting structure too where the guess goes far. A few collinear magnetic orders are tried wherever a moment survives, and the relaxation keeps the starting symmetry unless such an order lowers it. All this is at 0 K, for perfectly ordered crystals, without zero-point energy, spin–orbit coupling or a Hubbard U."}, "caution": "Some of these results are doubtful; see the notes after them.", "values": {"volume_Å3_per_atom": 11.35, "density_g_per_cm3": 3.86, "formation_energy_eV_per_atom": -2.002, "band_gap_eV": 0.24, "least_direct_gap_eV": 0.24, "magnetic_order": "antiferromagnetic", "net_spin_moment_μB_per_formula_unit": 0.0, "largest_atomic_spin_moment_μB": 3.38}, "structure": {"cell": {"a": 5.321, "b": 19.127, "c": 8.92}, "sites": [["Fe", "8c", 0.0801, 0.1244, 0.165], ["Fe", "8c", 0.0991, 0.1231, 0.4668], ["Si", "8c", 0.0889, 0.7224, 0.6621], ["Si", "8c", 0.2131, 0.0337, 0.8359], ["O", "8c", 0.099, 0.6916, 0.1615], ["O", "8c", 0.1223, 0.688, 0.4971], ["O", "8c", 0.0756, 0.5579, 0.7093], ["O", "8c", 0.1757, 0.1951, 0.7657], ["O", "8c", 0.2081, 0.5696, 0.9939], ["O", "8c", 0.2128, 0.5521, 0.3413]], "relaxed_in": "revPBE+D3", "starting_structure": "a measured one from the Crystallography Open Database", "before_relaxation": {"space_group": "Pbca", "cell": {"a": 5.239, "b": 18.417, "c": 9.073}, "sites": [["Fe", "8c", 0.1259, 0.1242, 0.1539], ["Fe", "8c", 0.1338, 0.1223, 0.5145], ["Si", "8c", 0.0486, 0.7276, 0.661], ["Si", "8c", 0.211, 0.0268, 0.8346], ["O", "8c", 0.039, 0.6847, 0.166], ["O", "8c", 0.06, 0.6881, 0.5039], ["O", "8c", 0.084, 0.5523, 0.7027], ["O", "8c", 0.182, 0.1977, 0.736], ["O", "8c", 0.193, 0.567, 0.9804], ["O", "8c", 0.215, 0.5611, 0.3374]]}}, "measured": ["Measured at an unlisted temperature: a = 5.239 Å, b = 18.417 Å and c = 9.073 Å (Hugh-Jones et al., Physics and Chemistry of Minerals, 1997; COD 9006422). That crystal was made under high pressure. The relaxed volume is 3.7% larger. In the measured cell, the relaxed fractional coordinates put the farthest atom 0.47 Å from its measured place."], "notes_on_the_results": {"notes": ["Relaxed FeSiO₃: space group Pbca, 80 atoms in the primitive cell, 11.35 Å³ per atom, 3.86 g/cm³", "Neighbours: Fe1 has 6 O at 2.08 to 2.37 Å and 1 Fe at 2.69 Å [FeO₆ octahedron, uneven bonds, angles 82 to 95°]. Fe2 has 4 O at 1.95 to 2.04 Å and 1 Fe at 2.69 Å [FeO₄, with angles of 90 to 160°]. Si1 and Si2 have 4 O at 1.62 to 1.66 Å [SiO₄ tetrahedron, angles 107 to 114°]. O1 has 1 Si at 1.64 Å and 3 Fe (1 at 2.04, 1 at 2.14 and 1 at 2.23 Å). O2 and O5 have 1 Si at 1.62 Å and 2 Fe at 1.95 to 2.18 Å. O3 and O4 have 2 Si at 1.63 to 1.66 Å (136 to 141° apart). O6 has 1 Si at 1.64 Å and 3 Fe (1 at 2.02, 1 at 2.08 and 1 at 2.37 Å). The shortest Fe–Si distance is 3.07 Å and Si–Si 3.07 Å.", "DFT ends in this structure from a learned potential's guess, which lay near the starting structure.", "Formation energy: −2.002 eV per atom, from ferromagnetic bcc Fe (space group Im-3m), Si (space group Fd-3m) and O₂ molecules.", "D3's coefficients for Fe aren't steady in this crystal. As its lengths go from 85% to 102%, their change moves D3's energy by 122 meV per atom, by the program s-dftd3. In our tests of HSE06+D3, crystals in which it moved by over 8 meV per atom typically came out 2% larger in volume than in r²SCAN+rVV10, and others 3% smaller. So this cell and its energy may be false.", "Magnetism: antiferromagnetic, with no net moment. Spins are parallel out to 4.69 Å, and opposed in all of the Fe2–Fe2 pairs at 4.86 Å and in all of the Fe1–Fe2 pairs at 5.15 Å. The spins form alternating (010) layers, 4.8 Å apart. The moments within atomic spheres, whose radii are about 0.4 of each atom's shortest bond and so grow with it, are Fe1 ±3.38, Fe2 ±3.26, O1 ±0.13, O2 ±0.10, O5 ±0.09, O6 ±0.13 μB.", "This is the lowest state found from 75 collinear starts. On the structure relaxed from parallel spins, rougher runs with fewer k-points give the states these energies in meV per Fe, by the share of pairs that are opposed: this order (none of Fe1–Fe2 at 2.69 Å, none at 2.82 Å, all of Fe2–Fe2 at 4.86 Å and all of Fe1–Fe2 at 5.15 Å), −3.1; none of Fe1–Fe2 at 2.69 Å, none at 2.82 Å, all of Fe2–Fe2 at 4.86 Å and none of Fe1–Fe2 at 5.15 Å, −1.7; none of Fe1–Fe2 at 2.69 Å, none at 2.82 Å, half of Fe2–Fe2 at 4.86 Å and half of Fe1–Fe2 at 5.15 Å, −1.6; parallel, 0; all of Fe1–Fe2 at 2.69 Å, none at 2.82 Å, all of Fe2–Fe2 at 4.86 Å and none of Fe1–Fe2 at 5.15 Å, +203. With the full k-points, and relaxed only where that promised a gain, this state lies 3.1 meV per Fe below parallel spins. Relaxing this order promised next to no gain, so its structure is the one to which the parallel start relaxed. The list leaves out further states, from −1.4 up.", "Band gap (revPBE+D3): 0.24 eV, direct, at Γ."], "on_the_method": {"caveats": ["D3's coefficients for Fe aren't steady in this crystal. As its lengths go from 85% to 102%, their change moves D3's energy by 122 meV per atom, by the program s-dftd3. In our tests of HSE06+D3, crystals in which it moved by over 8 meV per atom typically came out 2% larger in volume than in r²SCAN+rVV10, and others 3% smaller. So this cell and its energy may be false.", "D3's coefficients change steeply with this crystal's size, which may have given it a false cell, energy, modulus or magnetic order."]}}, "run_times": {"this_calculation": ["The learned potential PET-OMat, first guess at the structure, which DFT may not use (80 atoms): 17 s on 4 vCPUs (AMD EPYC).", "revPBE+D3 single point, 82 runs: from 11 s (80 atoms, 18 k-points, light settings) to 1.9 min (80 atoms, 48 k-points, spin-polarised) on 16 vCPUs, summing to 70 min.", "revPBE+D3 relaxation, 2 runs (80 atoms, 24 k-points, spin-polarised): 2.0 min (9 steps) and 3.4 min (12 steps) on 16 vCPUs.", "revPBE+D3 single point with band energies, 2 runs (80 atoms, 48 k-points, spin-polarised): 2.7 min (bands at 16 k-points) and 3.0 min (bands at 48 k-points) on 16 vCPUs.", "s-dftd3, D3 dispersion energies at several volumes (80 atoms): 1 s on 4 vCPUs (AMD EPYC).", "Together these used 22 vCPU-hours."]}}